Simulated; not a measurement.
{"series": "Wet etching by HCl, with 3 further water molecules: Ti(OH)₂–NHTi(OH)₃, with OH or OOH on the centre", "what_changes": "the number of OOH groups on the centre", "about": "These values are gathered from the members' own records, and the series may have further members that aren't given here. A pair of members is compared in the methods that have both. The methods disagree on it if two put it in opposite orders, each by more than any stated margin, and it's otherwise too close to tell if one is within that margin. Signs are counted likewise. A percentage is null where the mean size is within the margin. Agreement between methods doesn't show that they're right.", "quantities": [{"quantity": "the free-energy barrier at 25 °C, in kJ/mol, as the largest rise from the separate reactants, their complex or an intermediate", "methods_and_checks": ["Each cluster is a free molecule, whose name gives the bond that breaks after a dash, or as atoms 1 and 2 of its SMILES, and one step's rate isn't a film's etch rate. The functionals' values are def2-TZVPD single points by PySCF 2.15.1, in SMD water unless another continuum is named, on B3LYP-D4's structures, which a learned potential proposed, and with B3LYP-D4's vibrations. Any CCSD(T) is Psi4 1.11's DLPNO, with MP2's correction to the basis limit and ωB97M-V's solvation. The separate reactants are the cluster alone, and the etchant with its waters, each at 1 mol/L but for water, which is pure. Every method's barrier is along the path whose top is the lowest found by ωB97M-V, though it may start from a minimum beside that path, and every method's highest free energy is on that same path, which needn't be the lowest by the other methods. These calculations missed their check against measurements. ωB97M-V's barriers are 13 kJ/mol (17%) off on average for molecules in water, and order 49 of 53 clearly different pairs rightly, but its differences are about as far off as the measured ones are large. Against films' etch rates it's 27 kJ/mol (30%) off for Si, Ge and their compounds, and 44 (54%) too low for metals' oxides. It orders only 24 of 35 clear pairs of films rightly, and wrongly makes nitride faster than silica in dilute HF, and Ge slower than Si in H₂O₂.", "A metal starts with at most four neighbours here, fewer than it has in many solids, and so may react far more easily than its film. Its levels include its uptake of water, which is taken to be fast, so they aren't like for like with a nonmetal's. It can take up only the case's own few waters, which it shares with any second metal, so it may still have too few.", "The etchant's parts start together, and the cost of bringing them together from a dilute bath is left out."], "members": [{"member": "Ti(OH)₃–NHTi(OH)₃", "note": "Binding first. Its zero leaves out the coming together of Cl⁻ and H₃O⁺ from a dilute bath, whose free energy is +22 kJ/mol by ωB97M-V at 1 mol/L, from three waters round each. The cluster's form has NH₂(Ti)(Ti) and O(Ti) in place of the named form's NH(Ti)(Ti) and OH(Ti), since none was found that is clearly lower by ωB97M-V. Its record lists a doubt.", "ωB97M-V": 25.0, "PBE0-D3(BJ)": 19.6, "r²SCAN-D4": 22.5, "LC-ωPBE-D3(BJ)": 26.6, "ωB97M-V in C-PCM": 25.1}, {"member": "Ti(OOH)(OH)₂–NHTi(OH)₃", "note": "Binding first. Its zero leaves out the coming together of Cl⁻ and H₃O⁺ from a dilute bath, whose free energy is +22 kJ/mol by ωB97M-V at 1 mol/L, from three waters round each. The cluster's form has NH₂(Ti)(Ti) and O(Ti) in place of the named form's NH(Ti)(Ti) and OH(Ti), since none was found that is clearly lower by ωB97M-V. Its record lists a doubt.", "ωB97M-V": 60.9, "PBE0-D3(BJ)": 61.8, "r²SCAN-D4": 64.1, "LC-ωPBE-D3(BJ)": 61.2, "ωB97M-V in C-PCM": 65.1}], "agreement": {"margin": 4.0, "all methods": {"on_each_member's_sign": {"agree": 2, "disagree": 0}, "on_each_pair's_order": {"agree": 1, "disagree": 0}}, "PBE0-D3(BJ) against ωB97M-V": {"on_each_member's_sign": {"agree": 2, "disagree": 0}, "on_each_pair's_order": {"agree": 1, "disagree": 0}, "mean_difference": -2.25, "mean_absolute_difference_as_percent_of_the_mean_size": 7.3, "mean_absolute_difference_in_changes_between_members_as_percent_of_their_mean_size": 17.5}, "r²SCAN-D4 against ωB97M-V": {"on_each_member's_sign": {"agree": 2, "disagree": 0}, "on_each_pair's_order": {"agree": 1, "disagree": 0}, "mean_difference": 0.35, "mean_absolute_difference_as_percent_of_the_mean_size": 6.6, "mean_absolute_difference_in_changes_between_members_as_percent_of_their_mean_size": 15.9}, "LC-ωPBE-D3(BJ) against ωB97M-V": {"on_each_member's_sign": {"agree": 2, "disagree": 0}, "on_each_pair's_order": {"agree": 1, "disagree": 0}, "mean_difference": 0.95, "mean_absolute_difference_as_percent_of_the_mean_size": 2.2, "mean_absolute_difference_in_changes_between_members_as_percent_of_their_mean_size": 3.6}, "ωB97M-V in C-PCM against ωB97M-V": {"on_each_member's_sign": {"agree": 2, "disagree": 0}, "on_each_pair's_order": {"agree": 1, "disagree": 0}, "mean_difference": 2.15, "mean_absolute_difference_as_percent_of_the_mean_size": 5.0, "mean_absolute_difference_in_changes_between_members_as_percent_of_their_mean_size": 11.4}}}, {"quantity": "the path's highest free energy above the separate reactants at 25 °C, in kJ/mol", "methods_and_checks": ["Each cluster is a free molecule, whose name gives the bond that breaks after a dash, or as atoms 1 and 2 of its SMILES, and one step's rate isn't a film's etch rate. The functionals' values are def2-TZVPD single points by PySCF 2.15.1, in SMD water unless another continuum is named, on B3LYP-D4's structures, which a learned potential proposed, and with B3LYP-D4's vibrations. Any CCSD(T) is Psi4 1.11's DLPNO, with MP2's correction to the basis limit and ωB97M-V's solvation. The separate reactants are the cluster alone, and the etchant with its waters, each at 1 mol/L but for water, which is pure. Every method's barrier is along the path whose top is the lowest found by ωB97M-V, though it may start from a minimum beside that path, and every method's highest free energy is on that same path, which needn't be the lowest by the other methods. These calculations missed their check against measurements. ωB97M-V's barriers are 13 kJ/mol (17%) off on average for molecules in water, and order 49 of 53 clearly different pairs rightly, but its differences are about as far off as the measured ones are large. Against films' etch rates it's 27 kJ/mol (30%) off for Si, Ge and their compounds, and 44 (54%) too low for metals' oxides. It orders only 24 of 35 clear pairs of films rightly, and wrongly makes nitride faster than silica in dilute HF, and Ge slower than Si in H₂O₂.", "A metal starts with at most four neighbours here, fewer than it has in many solids, and so may react far more easily than its film. Its levels include its uptake of water, which is taken to be fast, so they aren't like for like with a nonmetal's. It can take up only the case's own few waters, which it shares with any second metal, so it may still have too few.", "The etchant's parts start together, and the cost of bringing them together from a dilute bath is left out."], "members": [{"member": "Ti(OH)₃–NHTi(OH)₃", "ωB97M-V": -42.3, "PBE0-D3(BJ)": -28.2, "r²SCAN-D4": -35.6, "LC-ωPBE-D3(BJ)": -33.1, "ωB97M-V in C-PCM": -59.3}, {"member": "Ti(OOH)(OH)₂–NHTi(OH)₃", "ωB97M-V": -3.1, "PBE0-D3(BJ)": 17.9, "r²SCAN-D4": 16.3, "LC-ωPBE-D3(BJ)": 3.2, "ωB97M-V in C-PCM": -9.7}], "agreement": {"margin": 4.0, "all methods": {"on_each_member's_sign": {"agree": 1, "disagree": 1}, "on_each_pair's_order": {"agree": 1, "disagree": 0}}, "PBE0-D3(BJ) against ωB97M-V": {"on_each_member's_sign": {"agree": 1, "disagree": 0, "too_close_to_tell": 1}, "on_each_pair's_order": {"agree": 1, "disagree": 0}, "mean_difference": 17.5, "mean_absolute_difference_as_percent_of_the_mean_size": 77.3, "mean_absolute_difference_in_changes_between_members_as_percent_of_their_mean_size": 17.6}, "r²SCAN-D4 against ωB97M-V": {"on_each_member's_sign": {"agree": 1, "disagree": 0, "too_close_to_tell": 1}, "on_each_pair's_order": {"agree": 1, "disagree": 0}, "mean_difference": 13.0, "mean_absolute_difference_as_percent_of_the_mean_size": 57.5, "mean_absolute_difference_in_changes_between_members_as_percent_of_their_mean_size": 32.4}, "LC-ωPBE-D3(BJ) against ωB97M-V": {"on_each_member's_sign": {"agree": 1, "disagree": 0, "too_close_to_tell": 1}, "on_each_pair's_order": {"agree": 1, "disagree": 0}, "mean_difference": 7.75, "mean_absolute_difference_as_percent_of_the_mean_size": 34.1, "mean_absolute_difference_in_changes_between_members_as_percent_of_their_mean_size": 7.4}, "ωB97M-V in C-PCM against ωB97M-V": {"on_each_member's_sign": {"agree": 1, "disagree": 0, "too_close_to_tell": 1}, "on_each_pair's_order": {"agree": 1, "disagree": 0}, "mean_difference": -11.8, "mean_absolute_difference_as_percent_of_the_mean_size": 52.0, "mean_absolute_difference_in_changes_between_members_as_percent_of_their_mean_size": 26.5}}}, {"quantity": "the free energy of the whole reaction with the neutral reagent, between separate molecules with no explicit water at 25 °C, in kJ/mol", "methods_and_checks": ["Each cluster is a free molecule, whose name gives the bond that breaks after a dash, or as atoms 1 and 2 of its SMILES, and one step's rate isn't a film's etch rate. The functionals' values are def2-TZVPD single points by PySCF 2.15.1, in SMD water unless another continuum is named, on B3LYP-D4's structures, which a learned potential proposed, and with B3LYP-D4's vibrations. Any CCSD(T) is Psi4 1.11's DLPNO, with MP2's correction to the basis limit and ωB97M-V's solvation. The separate reactants are the cluster alone, and the etchant with its waters, each at 1 mol/L but for water, which is pure.", "Against eight measured equilibria, ωB97M-V's net reactions are 28 kJ/mol (109%) too favourable for the four in which HF replaces a borate's OH, and 6 (47%) off on average for the rest."], "members": [{"member": "Ti(OH)₃–NHTi(OH)₃", "note": "The form of [OH][Ti]([OH])([OH])[NH][Ti]([OH])([OH])[OH] that is used has NH₂(Ti)(Ti) and O(Ti) in place of the named form's NH(Ti)(Ti) and OH(Ti), since none was found that is clearly lower by ωB97M-V. The form of [NH2][Ti]([OH])([OH])[OH] that is used has NH₃(Ti) and O(Ti) in place of the named form's NH₂(Ti) and OH(Ti), since none was found that is clearly lower by ωB97M-V.", "ωB97M-V": -110.3, "PBE0-D3(BJ)": -110.8, "r²SCAN-D4": -114.1, "LC-ωPBE-D3(BJ)": -106.7, "CCSD(T)": -109.5, "ωB97M-V in C-PCM": -112.0}, {"member": "Ti(OOH)(OH)₂–NHTi(OH)₃", "note": "The form of O[O][Ti]([OH])([OH])[NH][Ti]([OH])([OH])[OH] that is used has NH₂(Ti)(Ti) and O(Ti) in place of the named form's NH(Ti)(Ti) and OH(Ti), since none was found that is clearly lower by ωB97M-V. The form of [NH2][Ti]([OH])([OH])[OH] that is used has NH₃(Ti) and O(Ti) in place of the named form's NH₂(Ti) and OH(Ti), since none was found that is clearly lower by ωB97M-V.", "ωB97M-V": -83.7, "PBE0-D3(BJ)": -79.9, "r²SCAN-D4": -80.9, "LC-ωPBE-D3(BJ)": -78.3, "CCSD(T)": -96.0, "ωB97M-V in C-PCM": -76.9}], "agreement": {"margin": 4.0, "all methods": {"on_each_member's_sign": {"agree": 2, "disagree": 0}, "on_each_pair's_order": {"agree": 1, "disagree": 0}}, "PBE0-D3(BJ) against ωB97M-V": {"on_each_member's_sign": {"agree": 2, "disagree": 0}, "on_each_pair's_order": {"agree": 1, "disagree": 0}, "mean_difference": 1.65, "mean_absolute_difference_as_percent_of_the_mean_size": 2.2, "mean_absolute_difference_in_changes_between_members_as_percent_of_their_mean_size": 16.2}, "r²SCAN-D4 against ωB97M-V": {"on_each_member's_sign": {"agree": 2, "disagree": 0}, "on_each_pair's_order": {"agree": 1, "disagree": 0}, "mean_difference": -0.5, "mean_absolute_difference_as_percent_of_the_mean_size": 3.4, "mean_absolute_difference_in_changes_between_members_as_percent_of_their_mean_size": 24.8}, "LC-ωPBE-D3(BJ) against ωB97M-V": {"on_each_member's_sign": {"agree": 2, "disagree": 0}, "on_each_pair's_order": {"agree": 1, "disagree": 0}, "mean_difference": 4.5, "mean_absolute_difference_as_percent_of_the_mean_size": 4.6, "mean_absolute_difference_in_changes_between_members_as_percent_of_their_mean_size": 6.8}, "CCSD(T) against ωB97M-V": {"on_each_member's_sign": {"agree": 2, "disagree": 0}, "on_each_pair's_order": {"agree": 1, "disagree": 0}, "mean_difference": -5.75, "mean_absolute_difference_as_percent_of_the_mean_size": 6.8, "mean_absolute_difference_in_changes_between_members_as_percent_of_their_mean_size": 49.2}, "ωB97M-V in C-PCM against ωB97M-V": {"on_each_member's_sign": {"agree": 2, "disagree": 0}, "on_each_pair's_order": {"agree": 1, "disagree": 0}, "mean_difference": 2.55, "mean_absolute_difference_as_percent_of_the_mean_size": 4.4, "mean_absolute_difference_in_changes_between_members_as_percent_of_their_mean_size": 32.0}}}]}